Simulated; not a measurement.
{"formula": "RbNa3Be4Cl12", "space_group": "R32", "property": "effective masses", "method": {"name": "r²SCAN+rVV10 without spin–orbit coupling or phonons, as the bare bands' conductivity masses, averaged over each edge's carriers at 300 K", "program": "The DFT code and BoltzTraP2 26.3.1", "known_error": "We have no test on bands as narrow as its holes', whose masses depend strongly on the functional, and whose real carriers often hop as small polarons, while in our tests the electrons' masses of 12 semiconductors were 8% off HSE06's."}, "notes": ["A carrier's mass is the harmonic mean over directions.", "The distance to the next band is the least at one k-point, among the states within 0.1 eV of the edge.", "A density-of-states mass gives the effective density of states at 300 K, and can lie under the conductivity mass where a band isn't parabolic.", "Values are capped at 50 mₑ. A heavier mass is only rough, and the interpolation's noise can make it far too light.", "The remaining notes are on the crystal's structure and ground state.", "The gap of a halide in r²SCAN+rVV10 is typically 25 to 35% too narrow, by our tests."], "values": {"electron_mass_mₑ": 0.46, "electron_masses_by_direction_mₑ": {"in the ab plane": 0.48, "along c": 0.44}, "electron_density_of_states_mass_mₑ": 0.46, "effective_density_of_conduction_states_at_300_K_per_cm3": 7.8e+18, "conduction_bottom_at": "Γ", "distance_to_the_next_conduction_band_eV": 0.73, "hole_mass_mₑ": "over 50", "hole_masses_by_direction_mₑ": {"in the ab plane": 42, "along c": "over 50"}, "hole_density_of_states_mass_mₑ": 12, "effective_density_of_valence_states_at_300_K_per_cm3": 1.1e+21, "valence_top_at": "Γ", "distance_to_the_next_valence_band_eV": 0.11}, "structure": {"cell": {"a": 13.31, "c": 10.228}, "sites": [["Rb", "3a", 0, 0, 0], ["Na", "9d", 0.5539, 0, 0], ["Be", "3b", 0, 0, 0.5], ["Be", "9e", 0.4429, 0, 0.5], ["Cl", "9e", 0.5878, 0, 0.5], ["Cl", "9e", 0.8556, 0, 0.5], ["Cl", "18f", 0.0332, 0.2211, 0.1754]], "relaxed_in": "r²SCAN+rVV10", "starting_structure": "a calculated one from the Alexandria database"}, "ground_state": {"method": "r²SCAN+rVV10", "program": "dft", "energy_above_hull_meV_per_atom": 68, "magnetic_order": "none"}, "notes_on_the_results": {"notes": ["Holes, whose edge lies at Γ: 41.8 mₑ in the ab plane and 190 along c, with a harmonic mean of 57. Their density-of-states mass, with all bands and valleys, is 12.2 mₑ. At the edge's own wavevector, the next band lies 0.19 eV lower. Among the states within 0.1 eV of the edge, that vertical distance falls to about 0.11 eV."]}, "run_times": {"this_property": ["r²SCAN+rVV10 single point with band energies, 6 runs (20 atoms, 3×3×3 k-mesh): from 10 s (bands at 17 k-points) to 59 s (bands at 320 k-points) on 16 vCPUs, summing to 3.2 min.", "BoltzTraP2, band interpolation and Boltzmann transport (20 atoms, 10 bands, 148 irreducible k-points): 8 s on 4 vCPUs (AMD EPYC).", "Together these used 52 vCPU-minutes."]}}